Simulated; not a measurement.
{"formula": "MgSe", "space_group": "P6_3/mmc", "property": "orbital make-up of the electronic states", "method": {"name": "r²SCAN, with Löwdin's projections of the states", "program": "our DFT code", "known_error": "In our tests on 61 crystals, our DFT code and VASP agreed within 0.05 eV on a centre and 1 point on a share nine times in ten, but another choice of orbitals often changes a share by 10 to 60% of itself, and typically moves a centre by 0.1 eV, or by 0.3 for an early metal's d and 0.7 for a metal's p."}, "notes": ["Our DFT code projects the states on free atoms' orbitals, made orthogonal by Löwdin's method, and our own script averages over energy, so counts and shares are approximate.", "A shell's centre is the mean energy of the middle 80% of its filled states, over all its element's atoms, and its marks are the means around their 10% and 90% points. Its count includes its share of the bonds, so a formally empty shell has one too.", "Energies are from the valence-band top, and states are counted down to −17 eV. A shell may have gaps between its marks, so its centre is a mean and needn't be a level. Weight in a distant band can pull a mark far out, and the centre too.", "The shares of the highest filled and the lowest empty state are means over any states that are degenerate with them. Those within 0.3 eV can differ, since a flatter band nearby can outweigh that state.", "These states are calculated without spin–orbit coupling, which would split Se 4p.", "The remaining notes are on the crystal's structure and ground state.", "The gap in r²SCAN is typically 20 to 30% too narrow, by our tests."], "caution": "Some of these results are doubtful; see the notes after them.", "structure": {"cell": {"a": 3.846, "c": 6.416}, "sites": [["Mg", "2a", 0, 0, 0], ["Se", "2c", "1/3", "2/3", 0.25]], "relaxed_in": "r²SCAN", "starting_structure": "a calculated one from the Alexandria database"}, "values": {"filled_shells": {"Se 4p": {"electrons_per_atom": 5.4, "centre_eV": -2.1, "lower_mark_eV": -4.1, "upper_mark_eV": -0.6}}, "shares_within_0.3_eV_of_the_valence_band_top_percent": {"Se 4p": 98, "the rest": 2}, "shares_within_0.3_eV_of_the_conduction_band_bottom_percent": {"Se 4p": 3, "the rest": 97}, "shares_of_the_highest_filled_state_percent": {"Se 4p": 97, "the rest": 3}, "shares_of_the_lowest_empty_state_percent": {"the rest": 100}}, "ground_state": {"method": "r²SCAN", "program": "our DFT code", "energy_above_hull_meV_per_atom": 24, "magnetic_order": "none"}, "notes_on_the_results": {"notes": ["The rest of the states lies in shells that aren't named, such as most elements' outer s, or in no orbital, as between the atoms. At the conduction-band bottom it is so large that the named shells are a poor description. Most metals' empty p shells aren't projected on, so their neighbours' counts and shares take in part of that weight.", "The remaining notes are on the crystal's structure and ground state.", "The crystal lies 24 meV per atom above another structure of this formula, one from the Materials Project in space group P6_3mc.", "Another structure of this formula, a measured one (COD 9008673) in space group Fm-3m, lies 12 meV per atom below the crystal."]}, "run_times": {"this_property": ["Our DFT code, r²SCAN single point with density of states (4 atoms, 256 k-points, 2,601-point k-mesh for the density of states): 9 s on 4 vCPUs (AMD EPYC)."]}}